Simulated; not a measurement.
{"formula": "GdLuCu2O2Te2", "space_group": "P4mm", "property": "refractive index and optical absorption", "method": {"name": "r²SCAN by independent particles, moved to HSE06's gap, without excitons, local fields, phonons or spin–orbit coupling", "program": "dft", "known_error": "We have no test on magnets, and in our tests on 54 other crystals with direct gaps over 1.2 eV, it missed the refractive index measured below the gap by 3% on average."}, "notes": ["In a magnet one shift for all transitions is crude, and those within an ion's own shell, which colour many such crystals, are missing. If p, d or f levels of Te form a band edge, spin–orbit coupling mixes them, which can brighten a weak or forbidden transition, though not one that parity forbids, and can shrink the spread between polarisations. r²SCAN misplaces the f levels of Gd, so the transitions from or to them are unreliable.", "Spin–orbit coupling, which is left out, narrows the band gap by an estimated 0.25 eV, and may move the onsets by as much.", "r²SCAN puts lutetium's filled 4f level too high, so it may form the valence top here or mix into it, where a real crystal's doesn't.", "The onsets share the error of HSE06's gap. In our tests on 80 compounds of Cu or Ag, HSE06 missed the measured gap by 0.35 eV on average, and was usually too narrow.", "The remaining notes are on the crystal's structure and ground state.", "The gap in r²SCAN is typically 20 to 30% too narrow, by our tests.", "With spin–orbit coupling a gap in r²SCAN is usually too narrow, so it needn't be nearer the real one than the gap without.", "r²SCAN can choose the wrong magnetic order, or give one to a crystal that really has none."], "values": {"refractive_index_at_long_wavelengths": 2.84, "electronic_permittivity": 8.09, "refractive_index_at_589_nm": 3.17, "refractive_index_at_589_nm_by_polarisation": {"across c": 3.2, "along c": 3.11}, "birefringence_at_long_wavelengths": 0.023, "birefringence_at_589_nm": 0.092, "abbe_number": null, "onset_of_direct_absorption_at_1_per_μm_eV": 2.28, "onset_above_band_gap_eV": 0.23, "onset_of_direct_absorption_at_10_per_μm_eV": 3.09, "direct_absorption_at_589_nm_per_μm": 0, "efficiency_of_an_ideal_solar_cell_0.5_μm_thick_by_direct_absorption_percent": 15.8}, "structure": {"cell": {"a": 3.966, "c": 9.39}, "sites": [["Gd", "1a", 0, 0, 0], ["Lu", "1b", 0.5, 0.5, 0.2291], ["Cu", "2c", 0.5, 0, 0.6164], ["O", "2c", 0.5, 0, 0.1224], ["Te", "1a", 0, 0, 0.4299], ["Te", "1b", 0.5, 0.5, 0.8033]], "relaxed_in": "r²SCAN", "starting_structure": "a calculated one from the Open Quantum Materials Database"}, "ground_state": {"method": "r²SCAN", "program": "dft", "energy_above_hull_meV_per_atom": 52, "magnetic_order": "antiferromagnetic"}, "notes_on_the_results": {"notes": ["Every transition is moved up by 0.51 eV, which makes the least direct gap 2.06 eV, as in HSE06. That is also its band gap, to within 0.02 eV.", "The transition across r²SCAN's least direct gap is forbidden or nearly so: its Kane energy 2|p|²/m is under 0.01 eV. The first transition at that point whose mean Kane energy is 1 eV or more lies 0.44 eV higher.", "Some polarisation reaches 1 per μm at 2.25 eV, and at 2.39 eV all of them do, a spread of 0.14 eV. By axis, it is first reached at 2.25 eV across c and 2.39 eV along c.", "Up to 9 eV, the mean ε₂, smoothed by 0.1 eV, has peaks of 15 at 4.5 eV and 9.8 at 6.1 eV.", "The mean index rises by 0.1939 from 656 to 486 nm, for an Abbe number of 11.2, which doesn't count, since the crystal absorbs at or near those wavelengths.", "Sunlight (AM1.5G) offers 13.4 mA/cm² above the band gap of 2.05 eV, of which a film 500 nm thick on a mirror, with no reflection at its front, absorbs 9.8. With only the radiative loss of a perfect absorber with that gap, a film's efficiency would be 15.8%."]}, "run_times": {"this_property": ["HSE06 single point with band energies (16 atoms, 32 k-points, bands at 2 k-points, spin-polarised): 2.1 min on 16 vCPUs (Intel Xeon).", "r²SCAN single point with independent-particle optics (16 atoms, 128 k-points, 218 bands, k·p interpolation between the k-points, spin-polarised): 11 min on 4 vCPUs (Intel Xeon).", "r²SCAN single point with independent-particle optics (16 atoms, 128 k-points, 1 k-point for the optics, 60 empty bands, spin-polarised): 8.4 min on 4 vCPUs (Intel Xeon).", "Together these used 1.9 vCPU-hours."]}}